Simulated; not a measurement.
{"formula": "SrCaAg2As2", "space_group": "P-3m1", "property": "lattice thermal conductivity", "of": {"temperature_K": 300}, "method": {"name": "the phonons' Boltzmann equation with three-phonon, four-phonon and isotope scattering but none by electrons, and wave-like tunnelling between branches, on forces from r²SCAN", "program": "The DFT code, phono3py 4.13 and FourPhonon 1.3, with our own scripts for the force constants", "known_error": "In our test of r²SCAN near 300 K on 44 crystals that are bonded in three dimensions, it lay typically 13% above single crystals' measured values and 50% above polycrystals', and one in ten was off by a factor of 2. None of those was a metal or a magnet, or held hydrogen."}, "notes": ["Sr and Ca are ordered here on sites with like surroundings, over which a real sample may mix them at random. The conductivity is the ordered model's. Scattering by disorder is left out, so the disordered alloy's may be several times lower, above all where it mixes unlike masses.", "The conductivity is a mean over directions, for the perfect lattice as it is at 0 K, whether or not that survives to this temperature.", "The force constants were fitted to the forces in 124 randomly displaced supercells, without the long-range forces of Born charges, which need a gap.", "In r²SCAN the crystal has no gap, or one of under 0.1 eV. Heat that electrons carry, which is most of a good metal's, is left out, and so is their scattering of phonons. In our test, InAs, InSb and black phosphorus, whose calculated gaps are under 0.1 eV, came within 13% of their measured conductivities. Cu, TiC and θ-TaN came within 15% of the lattice's part in published calculations that have that scattering, but W was 4 times as high. Al was about 2 to 3.5 times as high as published even without it. TiN, HfN, TaC and NbC, which were checked for their high values, were 4 to 9 times as high as published lattice parts.", "The strongest bonds set the cubic forces' share, which says little of a loosely held atom.", "The carriers' medians are weighted by the heat that each mode carries, and that of the free path needn't be the product of the other two. These medians follow whichever modes still carry the heat, so more scattering can raise them.", "Branches are counted from the lowest at each wavevector.", "The phonons' mesh has 2,025 wavevectors, and a listed mode's share of the heat is that of all its equivalent wavevectors together. The modes nearest Γ also stand for the longer waves that the mesh misses, so their shares, and those of the lowest frequencies, depend on the mesh. The four-phonon rates are sampled at random, so the lifetime and share of a mode that is scattered mostly that way can be far off.", "Tunnelling between branches is in the conductivity, and is left out of the shares of the heat and of the medians.", "The heat capacity and the diffusivity too are the vibrations' alone.", "The supercells' electrons are smeared by 0.2 eV, which weakens any anomaly that comes from the Fermi surface.", "Wavevectors q are in the reciprocal axes of the conventional cell."], "caution": "The crystal's structure or ground state is in some doubt; see the notes after the results.", "structure": {"cell": {"a": 4.499, "c": 8.063}, "sites": [["Sr", "1a", 0, 0, 0], ["Ca", "1b", 0, 0, 0.5], ["Ag", "2d", "1/3", "2/3", 0.2707], ["As", "2d", "1/3", "2/3", 0.7408]], "relaxed_in": "r²SCAN", "starting_structure": "a calculated one from the Open Quantum Materials Database"}, "values": {"conductivity_W_per_m_K": 1.6, "conductivity_by_axis_W_per_m_K": {"a": 1.8, "b": 1.8, "c": 1.1}, "isotopically_pure_conductivity_W_per_m_K": 1.6, "conductivity_in_100_nm_grains_W_per_m_K": 1.3, "conductivity_by_axis_within_one_100_nm_grain_W_per_m_K": {"a": 1.4, "b": 1.4, "c": 0.87}, "frequency_below_which_heat_is_carried_in_100_nm_grains_cm-1": {"50%": 56, "90%": 113}, "percent_of_heat_by_the_lowest_three_branches_in_100_nm_grains": 50, "lattice_thermal_diffusivity_mm2_per_s": 0.93, "isochoric_heat_capacity_MJ_per_m3_K": 1.7, "heat_carriers": {"median_free_path_nm": 13, "median_speed_km_per_s": 2.1, "median_lifetime_ps": 5.7, "percent_of_heat_capacity_that_carries_half_the_heat": 1.3}, "frequency_below_which_heat_is_carried_cm-1": {"50%": 46, "90%": 99}, "percent_of_heat_by_frequency_cm-1": {"0 to 20": 15, "20 to 40": 28, "40 to 60": 20, "60 to 80": 20, "80 to 100": 7, "100 to 120": 3, "120 to 140": 1, "140 to 160": 2, "over 160": 5}, "percent_of_heat_by_branch": {"1": 15, "2": 20, "3": 24, "4": 8, "5": 6, "6": 11, "7 to 18": 17}, "modes_that_carry_the_most_heat": [{"branch": 3, "at": "q = (1/15, 0, 0)", "equivalent_wavevectors": 6, "frequency_cm-1": 27, "speed_km_per_s": 4.7, "lifetime_ps": 31, "percent_of_heat": 7.9}, {"branch": 2, "at": "q = (1/15, 0, 0)", "equivalent_wavevectors": 6, "frequency_cm-1": 14, "speed_km_per_s": 2.4, "lifetime_ps": 50, "percent_of_heat": 3.3}, {"branch": 3, "at": "q = (0, 0, 1/9)", "equivalent_wavevectors": 2, "frequency_cm-1": 16, "speed_km_per_s": 3.4, "lifetime_ps": 81, "percent_of_heat": 3.0}, {"branch": 3, "at": "q = (1/15, 0, 1/9)", "equivalent_wavevectors": 6, "frequency_cm-1": 32, "speed_km_per_s": 4.4, "lifetime_ps": 14, "percent_of_heat": 2.5}, {"branch": 3, "at": "q = (0, 1/15, 1/9)", "equivalent_wavevectors": 6, "frequency_cm-1": 30, "speed_km_per_s": 4.1, "lifetime_ps": 15, "percent_of_heat": 2.4}, {"branch": 1, "at": "q = (1/15, 0, 0)", "equivalent_wavevectors": 6, "frequency_cm-1": 12, "speed_km_per_s": 2.1, "lifetime_ps": 30, "percent_of_heat": 1.6}, {"branch": 2, "at": "q = (1/15, 0, 1/9)", "equivalent_wavevectors": 6, "frequency_cm-1": 16, "speed_km_per_s": 2.1, "lifetime_ps": 37, "percent_of_heat": 1.5}, {"branch": 1, "at": "q = (0, 1/15, 1/9)", "equivalent_wavevectors": 6, "frequency_cm-1": 17, "speed_km_per_s": 2.2, "lifetime_ps": 34, "percent_of_heat": 1.5}], "heat_capacity_weighted_anharmonic_linewidth_percent_of_frequency": 3.5, "cubic_forces_at_classical_thermal_displacements_percent_of_harmonic": 22, "four_phonon_percent_of_heat_carrying_phonons_scattering": 16, "tunnelling_percent_of_conductivity": 8}, "ground_state": {"method": "r²SCAN", "program": "dft", "energy_above_hull_meV_per_atom": 19, "magnetic_order": "none"}, "notes_on_the_results": {"notes": ["The conductivity would be 20% higher without four-phonon scattering, and unchanged in the relaxation-time approximation.", "Our own correction for the longest sound waves, which phono3py's mesh samples poorly, gives 10% of the conductivity.", "The grains' walls are taken to scatter every phonon. The conductivity in grains includes 0.12 W/(m K) of tunnelling, which was calculated again with the walls' scattering added to the modes' widths. The values by axis within one grain include tunnelling.", "Tunnelling isn't calculated again for the mean values without four-phonon scattering and with one isotope of each element, but is held at 0.12 W/(m K).", "By the fitted force constants, the lowest optical mode at Γ is 38 cm⁻¹, moving the atoms mostly along c, with 61% of its kinetic energy on As and 38% on Ag; and the lowest mode of the waves that double the cell, at M, is 38 cm⁻¹, moving the atoms mostly along c, with 75% of its kinetic energy on Ag and 12% on Sr. Under 40 cm⁻¹ the fit can be off by tens of cm⁻¹, and can hide a weak instability. A mode can be low because its atoms are heavy, so these shares needn't show which atom is held most loosely.", "A separate calculation of its harmonic spectrum, by frozen waves, found no imaginary mode at its own wavevectors.", "The remaining notes are on the crystal's structure and ground state.", "In r²SCAN, a gap as narrow as this crystal's is often half the real one, or less."]}, "run_times": {"this_property": ["Drawing of randomly displaced supercells: 1 s on 4 vCPUs (AMD EPYC).", "r²SCAN single point, 122 runs: from 12 s (18 atoms, 48 k-points) to 53 s (30 atoms, 60 k-points) on 16 vCPUs (AMD EPYC), summing to 49 min.", "r²SCAN single point, 6 runs (18 atoms, 36 k-points): 24 to 29 s each on 4 vCPUs (AMD EPYC), summing to 2.6 min.", "phono3py and FourPhonon, phonon Boltzmann transport with three-phonon scattering and randomly sampled four-phonon processes, after a fit of force constants to given forces (6 atoms, 2,025 three-phonon q-points): 3.3 min on 16 vCPUs (AMD EPYC).", "Together these used 14 vCPU-hours."]}}